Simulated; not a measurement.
{"formula": "Mg2V2O7", "space_group": "C2/c", "property": "Bader charges", "method": {"name": "r²SCAN, with Bader's analysis of the density", "program": "our DFT code", "known_error": "In our tests on over 100 crystals, our DFT code's and VASP's mean charges of an element differed by 0.01 e in the median, and by about 0.3 e at most, in perchlorates, where our DFT code's match a calculation with all the electrons."}, "notes": ["Sites are numbered by element in the order of the structure's list, and are given only where an element's atoms differ by 0.05 e or more.", "A Bader charge is not an oxidation state: in a salt it's usually smaller, and in an alloy it also counts how the atoms share the space.", "Our own script averages the atoms' charges, and gives any maximum of the density on a bond between two like atoms of a non-metal or metalloid to those atoms.", "The remaining notes are on the crystal's structure and ground state.", "In our tests on thirteen oxides of pentavalent V, the gap in r²SCAN was from 13% narrower than the measured one to 30% wider, and more often wider."], "values": {"mean_charges_e": {"Mg": 1.77, "V": 2.31, "O": -1.17}, "charges_of_unlike_sites_e": {"O1": -1.07, "O2": -1.23, "O3": -1.23, "O4": -1.08}, "mean_basin_volumes_Å3": {"Mg": 5.1, "V": 7.4, "O": 17.4}}, "structure": {"cell": {"a": 7.51, "b": 8.291, "c": 10.124, "beta": 111.64}, "sites": [["Mg", "8f", 0.1764, 0.0742, 0.4792], ["V", "8f", 0.2413, 0.2609, 0.7926], ["O", "4e", 0, 0.6781, 0.25], ["O", "8f", 0.1112, 0.094, 0.1042], ["O", "8f", 0.2203, 0.2638, 0.3628], ["O", "8f", 0.2221, 0.4105, 0.1177]], "relaxed_in": "r²SCAN", "starting_structure": "a guess, made by putting other elements into another crystal's structure, and relaxing or resizing it with learned potentials"}, "ground_state": {"method": "r²SCAN", "program": "our DFT code", "energy_above_hull_meV_per_atom": 9, "magnetic_order": "none"}, "notes_on_the_results": {"notes": ["The remaining notes are on the crystal's structure and ground state.", "The crystal lies 9 meV per atom above another structure of this formula, a measured one (COD 9009746) in space group P2_1/c."]}, "run_times": {"this_property": ["Our DFT code, r²SCAN single point with Bader charges (22 atoms, 144 k-points): 8 s on 16 vCPUs (AMD EPYC)."]}}